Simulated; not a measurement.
{"formula": "Ce2Pt2Cd", "space_group": "P4/mbm", "property": "a calculation that gave no result", "of": {"calculation": "a slab", "settings": {"faces": 3, "most_electrons": 2100, "hybrid_electrons": 1200, "states": true, "thickness": 12, "hybrid": false}, "face": "(1 0 0)", "cut": "2 of 2"}, "method": {"name": "a slab, for the crystal as relaxed in r²SCAN", "program": "dft"}, "notes": ["The remaining notes are on the crystal's structure and ground state.", "r²SCAN leaves the 4f electron of trivalent Ce at the Fermi level, which can make an insulator a metal. A partly filled 4f shell has several states in r²SCAN, and a calculation can end in one that is up to 0.1 eV per atom above the lowest.", "r²SCAN can give a metal moments that are too large, or that the real one lacks, and can choose the wrong order."], "caution": "Some of these results are doubtful; see the notes after them.", "structure": {"cell": {"a": 7.837, "c": 3.839}, "sites": [["Ce", "4g", 0.1709, 0.6709, 0], ["Pt", "4h", 0.3678, 0.8678, 0.5], ["Cd", "2b", 0, 0, 0.5]], "relaxed_in": "r²SCAN", "starting_structure": "a calculated one from the Materials Project"}, "ground_state": {"method": "r²SCAN", "program": "dft", "energy_above_hull_meV_per_atom": 0, "magnetic_order": "antiferromagnetic", "kind_of_order_is_decided_in_this_method": false}, "notes_on_the_results": {"notes": ["Those differ slightly, which adds to the error of any difference between the runs, and can by itself fail a check.", "The slab of (1 0 0) gave no values. A run needed more time or memory than it was given.", "The remaining notes are on the crystal's structure and ground state.", "The magnetic order is undecided, since the lowest states are too close to rank with confidence.", "In its magnetic order, a distortion shifts atoms by up to 0.01 Å, which is averaged out in the structure that is given."]}, "run_times": {"this_calculation": ["The learned potential PET-OMat, first guess at the structure, which DFT may not use (20 atoms): 10 s on 4 vCPUs (Intel Xeon).", "The learned potential PET-OMat, screening and relaxations of candidate slabs, 4 runs (at most 96 atoms): from 46 s (1 face) to 4.4 min (9 faces) on 16 vCPUs, summing to 7.1 min.", "r²SCAN relaxation in a fixed cell, with its SCF unconverged, 7 runs (40 atoms, spin-polarised, cell with vacuum): from 54 min (25 k-points) to 82 min (20 k-points) on 16 vCPUs, summing to 7.3 h.", "r²SCAN relaxation in a fixed cell (40 atoms, 20 k-points, spin-polarised, cell with vacuum, 5 steps): 3.0 h on 32 vCPUs (AMD EPYC).", "r²SCAN single point, with its SCF unconverged (40 atoms, 35 k-points, spin-polarised, cell with vacuum): 1.7 h on 16 vCPUs (AMD EPYC).", "r²SCAN single point (40 atoms, 35 k-points, spin-polarised, cell with vacuum): 4.7 h on 32 vCPUs (Intel Xeon).", "r²SCAN single point, 2 runs (spin-polarised): 6.2 min (20 atoms, 420 k-points) and 35 min (40 atoms, 35 k-points, cell with vacuum) on 16 vCPUs (AMD EPYC).", "r²SCAN relaxation in a fixed cell (40 atoms, 20 k-points, spin-polarised, cell with vacuum, 11 steps): 30 min on 16 vCPUs (AMD EPYC).", "r²SCAN relaxation in a fixed cell, unfinished, 2 runs (40 atoms, 25 k-points, spin-polarised, cell with vacuum): 5.0 h each on 32 vCPUs (AMD EPYC).", "r²SCAN relaxation in a fixed cell, out of memory, 2 runs (40 atoms, 20 k-points, spin-polarised, cell with vacuum): 2 s each on 32 vCPUs (AMD EPYC).", "Together these used 731 vCPU-hours."]}}